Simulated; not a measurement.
{"material": "Hf₃Si₂ on Ga₂AsP(110)", "family": "semiconductors under one contact", "design": {"semiconductor": "Ga2AsP", "face": "(110)", "contact": "Hf3Si2"}, "name": "Hf₃Si₂ on Ga₂AsP(110)", "semiconductor": "Ga2AsP", "semiconductor_face": "(110)", "contact": "Hf3Si2", "contact_structure": "U₃Si₂ type", "contact_space_group": "P4/mbm", "spin": "none, so any magnetic order is left out", "terminating_element": null, "segregated_element": null, "method": "Periodic cells of alternating semiconductor and contact, each with two interfaces and its own orientation of the contact, which takes the strain. The learned potential PET-MAD chose each cell's endings and arrangement. Our DFT code then relaxed all but the semiconductor's middle in r²SCAN (PAW, 480 eV). A barrier joins r²SCAN's Fermi level to the bulk's HSE06 band edges through the electrostatic potential in that middle, with spin–orbit coupling in the valence edge. It and the interface energy are means of the cell's two interfaces. The interface energy is against the bulk semiconductor and the strained contact, whose strain energy is the learned potential's, at the chemical potentials given, which are in the middle of any range that is left free, and against the pure element for any added atoms. That with no reservoir has each cell at the potentials that favour it least, of those that the two crystals allow with the difference between the two mixed elements held as given. A relaxation has settled once its forces are under 0.12 eV/Å and the next step promises under 0.03 eV, or once they are under 0.35 eV/Å and two steps have gained under 0.03 eV.", "check_against_measurements": {"summary": "The calculated electron barriers were compared with 84 published values, for cleanly laid metals and a few silicides on 16 semiconductors, and their difference between two semiconductors under one contact was 0.42 eV off (root mean square), or 0.38 eV without two partly finished cases. Diamond, SiC, GaN and ZnO were then set aside, as their barriers had been 0.6 to 1.2 eV off in separate checks of changing the contact, and on the other eleven it was 0.30 eV off, against 0.58 eV for predicting none, with barriers that were 0.16 eV too low on average, and nearly 0.4 eV on ZnS, ZnTe and CdTe. The difference between two contacts on one III–V crystal was worse than predicting none, and so was that between two nitrides or other such compounds on Si or Ge. On Ge, counting a later comparison, six of the seven contacts that were calculated under 0.35 eV measure 0.49 to 0.60. The ordered alloys, InAs, GaSb, AlSb, AlP, BP, BAs, BeTe, CdSe, the polar faces of CdS, compound contacts on any of these but Si and Ge, hole barriers, interface energies and the effect of changing the face are unchecked.", "properties": {"electron barrier": {"bar": "missed, with an error in a change of 0.42 eV, against a bar of 0.40 and 1.50 for predicting no change, once two partly finished cases are counted", "least_change_taken_as_resolved": "0.45 eV"}}, "failed": {"a barrier's change between two contacts on one III–V crystal": "an error in a change of 0.22 eV, against a bar of 0.40 and 0.17 for predicting no change", "a barrier's change between two nitrides or other such compounds on Si or Ge": "an error in a change of 0.36 eV, against a bar of 0.40 and 0.26 for predicting no change"}}, "notes": ["with one cell, the barrier is that of the arrangement found, and another search could give a different one", "arsenic's chemical potential is against its layers as r²SCAN relaxed them, which lie much further apart than in grey arsenic", "every interface is clean and at 0 K; the search lets the outer 3 to 4 Å of each crystal mix, which for a reactive metal can take up most or all of the contact, as that may be only 11 Å thick", "the search is short and can miss the lowest arrangement, and the barriers have no image lowering or band bending", "the k-mesh is shifted to leave out the zone's centre, so states at a band's very edge aren't sampled; a negative barrier means that the Fermi level lies in the band, and its size is rough", "VASP supplied the band edges' small steps from the k-mesh to the true extrema, and the spin–orbit shift", "the two mixed elements' chemical potentials differ as the energies of formation of GaAs and GaP do, or as nearly as the contact allows", "Ga₂AsP is an ordered crystal, which stands for the alloy with equal parts"], "electron_barrier_eV": 0.91, "hole_barrier_eV": 0.9, "hse06_band_gap_eV": 1.81, "interface_energy_J_per_m2": 0.79, "interface_energy_with_no_reservoir_J_per_m2": 1.45, "values_are": "means over the cells", "cells_without_a_result": 0, "barrier_standard_error_eV": 0.14, "barrier_standard_error_is": "from the 0.14 eV by which such a contact's cells usually scatter", "chemical_potentials_against_the_elements_eV": {"Ga": -0.44, "As": -0.44, "P": -0.59, "Hf": -0.7, "Si": -1.05}, "cells": [{"contact_face": "(110)", "contact_strains_percent": [-2.8, -7.0], "area_angstrom2": 65.6, "formula": "As21Ga42Hf31P22Si16", "electron_barrier_eV": 0.91, "hole_barrier_eV": 0.9, "interface_energy_J_per_m2": 0.79, "rough_electron_barriers_at_the_semiconductors_upper_and_lower_faces_from_the_field_in_its_middle_eV": [0.85, 0.96], "k_mesh": [4, 4, 1], "largest_force_eV_per_angstrom": 0.058, "relaxation_settled": true, "thickest_mixed_layer_angstrom": 1.3, "contact_atoms": 47, "contact_atoms_over_3.6_angstrom_from_the_semiconductors": 27, "structure_from_the_learned_potential": {"lattice_angstrom": [[3.93, 5.561, 0.0], [-7.861, 5.561, 0.0], [0.741, -1.546, 40.039]], "species": ["Si", "Si", "Hf", "Hf", "Hf", "Hf", "Hf", "Hf", "Hf", "Hf", "P", "As", "Ga", "Hf", "Ga", "As", "As", "Ga", "P", "Ga", "P", "P", "Ga", "Ga", "Ga", "Ga", "Ga", "As", "As", "As", "Ga", "P", "Ga", "P", "Ga", "P", "As", "Ga", "As", "Ga", "As", "Ga", "Ga", "P", "Ga", "P", "Ga", "P", "As", "Ga", "As", "Ga", "As", "Ga", "Ga", "P", "Ga", "P", "Ga", "P", "As", "Ga", "As", "Ga", "As", "Ga", "Ga", "P", "Ga", "P", "Ga", "P", "As", "As", "As", "Ga", "Ga", "Ga", "Ga", "Ga", "P", "P", "Ga", "P", "As", "Ga", "Ga", "As", "Ga", "As", "P", "P", "Ga", "P", "Ga", "Hf", "Hf", "Hf", "Hf", "Ga", "Hf", "Hf", "Si", "Si", "Si", "Si", "Si", "Si", "Hf", "Hf", "Hf", "Hf", "Si", "Si", "Hf", "Hf", "Hf", "Hf", "Hf", "Hf", "Hf", "Hf", "Si", "Si", "Si", "Si", "Si", "Si", "Hf", "Hf", "Hf", "Hf"], "cartesian_positions_angstrom": [[-0.825, 5.83, -15.806], [-2.86, 3.005, -15.759], [-3.881, 9.984, -15.357], [-5.771, 7.181, -15.267], [-2.793, 7.228, -14.586], [1.094, 4.343, -14.496], [-4.868, 4.368, -14.458], [-0.819, 1.7, -14.444], [-1.931, 4.544, -13.805], [0.164, 7.14, -13.722], [-6.766, 5.642, -13.346], [-4.544, 8.516, -13.048], [1.013, 2.266, -12.148], [2.775, 5.379, -12.091], [-1.987, 7.796, -12.014], [0.037, 4.892, -11.965], [-3.859, 3.975, -11.897], [-1.721, 2.578, -11.816], [-5.954, 6.948, -9.946], [-3.996, 5.563, -9.934], [-2.076, 6.993, -9.802], [2.066, 6.964, -9.744], [-3.8, 10.928, -9.799], [-0.013, 5.821, -9.699], [-5.878, 8.263, -7.939], [-1.991, 8.282, -7.801], [-1.929, 2.801, -7.823], [-3.958, 4.167, -7.917], [0.044, 4.199, -7.896], [-3.928, 9.696, -7.759], [-3.945, 5.594, -5.911], [-1.958, 6.912, -5.884], [-0.002, 0.072, -5.861], [-5.901, 6.957, -5.929], [0.023, 5.6, -5.894], [1.967, 6.969, -5.9], [-3.93, 4.171, -3.931], [-1.965, 8.293, -3.931], [-3.93, 9.732, -3.931], [-5.896, 8.293, -3.931], [0.0, 4.171, -3.931], [-1.965, 2.732, -3.931], [-3.93, 5.61, -1.965], [-1.965, 6.951, -1.965], [0.0, 0.049, -1.965], [-5.896, 6.951, -1.965], [0.0, 5.61, -1.965], [1.965, 6.951, -1.965], [-3.93, 4.171, 0.0], [-1.965, 8.293, 0.0], [-3.93, 9.732, 0.0], [-5.896, 8.293, 0.0], [0.0, 4.171, 0.0], [-1.965, 2.732, 0.0], [-3.93, 5.61, 1.965], [-1.965, 6.951, 1.965], [0.0, 0.049, 1.965], [-5.896, 6.951, 1.965], [0.0, 5.61, 1.965], [1.965, 6.951, 1.965], [-3.93, 4.171, 3.931], [-1.965, 8.293, 3.931], [-3.93, 9.732, 3.931], [-5.896, 8.293, 3.931], [0.0, 4.171, 3.931], [-1.965, 2.732, 3.931], [-3.928, 5.597, 5.896], [-1.974, 6.944, 5.875], [-0.004, 0.038, 5.921], [-5.893, 6.941, 5.891], [-0.009, 5.601, 5.886], [1.96, 6.935, 5.907], [-0.013, 4.147, 7.842], [-3.924, 4.137, 7.862], [-3.94, 9.749, 7.943], [-1.985, 8.31, 7.796], [-5.892, 8.292, 7.831], [-1.966, 2.696, 7.88], [-0.049, 5.616, 9.769], [-3.903, 5.584, 9.813], [-1.998, 6.964, 9.722], [-5.855, 6.927, 9.777], [-3.917, 11.184, 9.963], [1.931, 6.91, 9.888], [-0.044, 4.034, 11.618], [-1.994, 8.409, 11.569], [-5.811, 8.383, 11.605], [-3.966, 4.246, 11.852], [-2.087, 2.66, 11.874], [-3.931, 9.901, 12.138], [-1.541, 7.054, 13.428], [-5.869, 7.16, 13.594], [0.037, 5.094, 13.719], [1.947, 7.017, 14.046], [-4.591, 5.301, 14.129], [-3.449, 8.333, 14.486], [-7.723, 5.859, 14.952], [-0.086, 8.364, 15.174], [-2.136, 5.592, 15.408], [1.687, 2.85, 15.613], [-1.062, 2.882, 16.135], [0.926, 5.576, 16.188], [-2.068, 9.869, 16.313], [-4.109, 6.906, 16.596], [-1.084, 4.95, 17.888], [0.885, 7.699, 17.816], [0.84, 3.567, 18.018], [2.84, 6.35, 17.844], [-1.732, 7.505, 17.777], [-3.705, 4.661, 17.917], [-4.417, 9.38, 17.72], [-6.389, 6.565, 17.904], [-4.037, 7.081, 19.113], [-2.139, 9.78, 19.122], [0.861, 5.664, 19.643], [-1.127, 2.858, 19.649], [-6.011, 8.43, 20.426], [-4.068, 11.194, 20.409], [-2.095, 5.66, 20.411], [-0.145, 8.416, 20.409], [-3.086, 8.432, 21.232], [-5.048, 5.644, 21.162], [-0.126, 4.26, 21.712], [1.835, 7.036, 21.722], [-5.056, 7.695, 22.972], [-3.048, 10.531, 22.979], [-3.112, 6.336, 22.956], [-1.128, 9.152, 22.986], [2.226, 4.686, 22.978], [0.217, 1.921, 23.002], [-0.51, 6.615, 22.951], [-2.457, 3.815, 23.0]]}, "structure_relaxed_in_r2scan": {"lattice_angstrom": [[3.93, 5.561, 0.0], [-7.861, 5.561, 0.0], [0.748, -1.535, 40.063]], "species": ["Si", "Si", "Hf", "Hf", "Hf", "Hf", "Hf", "Hf", "Hf", "Hf", "P", "As", "Ga", "Hf", "Ga", "As", "As", "Ga", "P", "Ga", "P", "P", "Ga", "Ga", "Ga", "Ga", "Ga", "As", "As", "As", "Ga", "P", "Ga", "P", "Ga", "P", "As", "Ga", "As", "Ga", "As", "Ga", "Ga", "P", "Ga", "P", "Ga", "P", "As", "Ga", "As", "Ga", "As", "Ga", "Ga", "P", "Ga", "P", "Ga", "P", "As", "Ga", "As", "Ga", "As", "Ga", "Ga", "P", "Ga", "P", "Ga", "P", "As", "As", "As", "Ga", "Ga", "Ga", "Ga", "Ga", "P", "P", "Ga", "P", "As", "Ga", "Ga", "As", "Ga", "As", "P", "P", "Ga", "P", "Ga", "Hf", "Hf", "Hf", "Hf", "Ga", "Hf", "Hf", "Si", "Si", "Si", "Si", "Si", "Si", "Hf", "Hf", "Hf", "Hf", "Si", "Si", "Hf", "Hf", "Hf", "Hf", "Hf", "Hf", "Hf", "Hf", "Si", "Si", "Si", "Si", "Si", "Si", "Hf", "Hf", "Hf", "Hf"], "cartesian_positions_angstrom": [[-0.85, 5.79, -15.802], [-2.845, 2.999, -15.766], [-3.869, 9.968, -15.364], [-5.785, 7.171, -15.263], [-2.791, 7.186, -14.564], [1.096, 4.325, -14.504], [-4.846, 4.357, -14.477], [-0.826, 1.671, -14.418], [-1.902, 4.492, -13.753], [0.161, 7.106, -13.742], [-6.776, 5.593, -13.345], [-4.582, 8.505, -13.129], [0.97, 2.223, -12.156], [2.751, 5.311, -12.067], [-1.916, 7.861, -11.992], [0.091, 4.912, -11.994], [-3.893, 4.005, -11.894], [-1.789, 2.471, -11.836], [-5.937, 6.992, -9.95], [-3.989, 5.594, -9.908], [-2.061, 6.996, -9.795], [2.058, 6.945, -9.728], [-3.755, 10.964, -9.792], [-0.009, 5.804, -9.71], [-5.884, 8.278, -7.935], [-1.986, 8.296, -7.804], [-1.935, 2.788, -7.829], [-3.95, 4.175, -7.904], [0.028, 4.196, -7.878], [-3.93, 9.712, -7.759], [-3.943, 5.602, -5.915], [-1.957, 6.926, -5.879], [0.003, 0.076, -5.865], [-5.896, 6.968, -5.923], [0.018, 5.606, -5.893], [1.967, 6.972, -5.891], [-3.93, 4.171, -3.931], [-1.965, 8.293, -3.931], [-3.93, 9.732, -3.931], [-5.896, 8.293, -3.931], [0.0, 4.171, -3.931], [-1.965, 2.732, -3.931], [-3.93, 5.61, -1.965], [-1.965, 6.951, -1.965], [0.0, 0.049, -1.965], [-5.896, 6.951, -1.965], [0.0, 5.61, -1.965], [1.965, 6.951, -1.965], [-3.93, 4.171, 0.0], [-1.965, 8.293, 0.0], [-3.93, 9.732, 0.0], [-5.896, 8.293, 0.0], [0.0, 4.171, 0.0], [-1.965, 2.732, 0.0], [-3.93, 5.61, 1.965], [-1.965, 6.951, 1.965], [0.0, 0.049, 1.965], [-5.896, 6.951, 1.965], [0.0, 5.61, 1.965], [1.965, 6.951, 1.965], [-3.93, 4.171, 3.931], [-1.965, 8.293, 3.931], [-3.93, 9.732, 3.931], [-5.896, 8.293, 3.931], [0.0, 4.171, 3.931], [-1.965, 2.732, 3.931], [-3.934, 5.603, 5.889], [-1.976, 6.946, 5.86], [-0.009, 0.041, 5.921], [-5.898, 6.951, 5.888], [-0.01, 5.605, 5.888], [1.958, 6.944, 5.901], [-0.022, 4.165, 7.847], [-3.938, 4.154, 7.841], [-3.939, 9.76, 7.933], [-1.99, 8.308, 7.781], [-5.899, 8.307, 7.831], [-1.979, 2.708, 7.877], [-0.056, 5.622, 9.792], [-3.932, 5.605, 9.789], [-2.014, 6.967, 9.701], [-5.876, 6.956, 9.774], [-3.924, 11.193, 9.958], [1.93, 6.922, 9.866], [-0.038, 4.069, 11.667], [-2.055, 8.438, 11.527], [-5.812, 8.388, 11.637], [-3.989, 4.221, 11.786], [-2.079, 2.663, 11.867], [-3.953, 9.932, 12.122], [-1.646, 7.068, 13.371], [-5.784, 7.114, 13.612], [0.002, 5.264, 13.718], [1.978, 7.035, 14.047], [-4.469, 5.264, 14.075], [-3.466, 8.313, 14.578], [-7.696, 5.862, 14.955], [-0.101, 8.307, 15.16], [-2.12, 5.607, 15.47], [1.671, 2.85, 15.581], [-1.05, 2.868, 16.148], [0.953, 5.544, 16.191], [-2.043, 9.866, 16.381], [-4.097, 6.864, 16.65], [-1.071, 4.938, 17.923], [0.891, 7.674, 17.831], [0.845, 3.562, 18.028], [2.85, 6.336, 17.893], [-1.72, 7.493, 17.784], [-3.674, 4.63, 17.934], [-4.427, 9.37, 17.732], [-6.389, 6.582, 17.916], [-4.019, 7.056, 19.124], [-2.128, 9.775, 19.1], [0.872, 5.654, 19.668], [-1.121, 2.848, 19.667], [-6.004, 8.42, 20.45], [-4.064, 11.183, 20.431], [-2.082, 5.633, 20.448], [-0.132, 8.419, 20.418], [-3.067, 8.418, 21.244], [-5.042, 5.632, 21.168], [-0.117, 4.246, 21.747], [1.836, 7.028, 21.759], [-5.04, 7.69, 22.984], [-3.048, 10.512, 22.985], [-3.106, 6.328, 22.984], [-1.118, 9.142, 22.999], [2.226, 4.677, 23.02], [0.238, 1.898, 23.033], [-0.511, 6.607, 22.996], [-2.455, 3.808, 23.033]]}}], "notes_on_the_results": {"notes": ["the search could add or remove atoms at the chemical potentials given, as if from a reservoir, and the interface energy includes what that gained; had the two crystals been their only source, with pure elements left over or the alloy's proportions shifted, the same cells would give 1.45 J/m², or less if those elements reacted in turn"]}, "run_times": ["structure search with the learned potential PET-MAD (132 atoms): 779 s on 16 vCPUs (AMD EPYC).", "r²SCAN relaxation in our DFT code (132 atoms): 208 s on 16 vCPUs (AMD EPYC).", "r²SCAN single point in our DFT code (132 atoms): 948 s on 16 vCPUs (AMD EPYC)."]}